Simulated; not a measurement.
{"formula": "Cu6Fe2SnS8", "space_group": "P-4m2", "property": "surface energy and band edges", "of": {"face": "(1 1 0)", "termination": "half a plane of Cu, with 2 S at 1.25 Å beneath it as cut"}, "method": {"name": "r²SCAN on a slab, with HSE06 for the band edges that are marked so", "program": "dft", "known_error": "Magnets with a gap are untested, and on ten faces of other crystals ionisation energies were on average 0.8 eV too low in r²SCAN and 0.4 eV off in HSE06, and up to 1.7 and 1.1 too low."}, "notes": ["The slab was started in the crystal's magnetic order, and no other was tried at the face.", "The moments are sizes, for each element's outermost atoms, however deep those lie. Each is within a sphere whose radius is about 0.4 of its atom's shortest bond, so a change in that bond at the face changes the value by that alone.", "The cut leaves half of one plane on each side, and a face that ends in a whole plane can have very different values.", "The slab's atoms weren't shaken in DFT, so any distortion that orders the orbitals at the face may have been missed. In our tests with a U on six faces whose ions have a choice of orbitals, shaking lowered two surface energies, by 12 and 23%.", "The slab is bare and stoichiometric. A learned potential (PET-OMat) chose its cut and starting positions, from which r²SCAN relaxed it, with its middle held. A reconstruction may have been missed.", "The values leave out spin–orbit coupling.", "The remaining notes are on the crystal's structure and ground state.", "r²SCAN can choose the wrong magnetic order, or give one to a crystal that really has none."], "caution": "Some of these results are doubtful; see the notes after them.", "values": {"surface_energy_J_per_m2": 0.43, "ionisation_energy_eV": 5.39, "electron_affinity_eV": 5.12, "ionisation_energy_hse06_eV": 5.87, "electron_affinity_hse06_eV": 4.83, "gap_at_face_eV": 0.27, "tensile_surface_stress_averaged_over_directions_N_per_m": -0.5, "outer_atoms_move_out_from_slab_middle_A": {"Cu": {"least": -2.59, "greatest": -1.07}}, "moment_within_spheres_of_topmost_atoms_μB": {"Fe": 3.06}, "their_moment_within_spheres_in_the_crystal_μB": {"Fe": 3.07}}, "structure": {"cell": {"a": 7.555, "c": 5.341}, "sites": [["Cu", "2g", 0, 0.5, 0.5035], ["Cu", "4h", 0.2515, 0.2515, 0], ["Fe", "1a", 0, 0, 0], ["Fe", "1d", 0, 0, 0.5], ["Sn", "1c", 0.5, 0.5, 0.5], ["S", "4j", 0.2427, 0, 0.251], ["S", "4k", 0.2358, 0.5, 0.242]], "relaxed_in": "r²SCAN", "starting_structure": "a measured one from the Crystallography Open Database", "slab": {"atoms": 51, "thickness_A": 16.0, "surface_cell": {"a": 5.34, "b": 10.68, "gamma": 90.0}}}, "ground_state": {"method": "r²SCAN", "program": "dft", "energy_above_hull_meV_per_atom": 9, "magnetic_order": "ferrimagnetic"}, "notes_on_the_results": {"notes": ["Relaxing forms new Cu–S bonds of 2.31 Å in place of severed ones.", "It moves Cu atoms by up to 2.6 Å, so the values are of a face that has rearranged, and may no longer end as it was cut.", "The cut breaks 14.0 Cu–S (2.26 to 2.34 Å) bonds per nm², besides 3.5 Cu–Fe (2.69 Å) contacts, for the two new faces together.", "The remaining notes are on the crystal's structure and ground state.", "Calculated moments can open a gap as narrow as this crystal's in one that is really a metal, as r²SCAN's do in TaSe₂, though a real gap may also be wider."]}, "run_times": {"this_property": ["The learned potential PET-OMat, first guess at the structure, which DFT may not use (17 atoms): 8 s on 4 vCPUs (Intel Xeon).", "The learned potential PET-OMat, screening and relaxations of candidate slabs, 4 runs (at most 96 atoms): from 49 s (1 face) to 5.3 min (12 faces) on 16 vCPUs, summing to 8.7 min.", "r²SCAN relaxation in a fixed cell, 8 runs (spin-polarised, cell with vacuum): from 75 s (34 atoms, 15 k-points, 6 steps) to 6.5 min (85 atoms, 16 k-points, 5 steps) on 16 vCPUs (AMD EPYC), summing to 22 min.", "r²SCAN single point, 21 runs (spin-polarised): from 22 s (34 atoms, 6 k-points, cell with vacuum) to 14 min (102 atoms, 40 k-points, cell with vacuum) on 16 vCPUs (AMD EPYC), summing to 1.7 h.", "r²SCAN single point, 3 runs (17 atoms, spin-polarised): from 73 s (120 k-points) to 1.8 min (132 k-points) on 4 vCPUs (AMD EPYC), summing to 4.7 min.", "r²SCAN single point with band energies (51 atoms, 18 k-points, bands at 18 k-points, spin-polarised, cell with vacuum): 2.6 min on 16 vCPUs (AMD EPYC).", "r²SCAN single point with band energies, 2 runs (17 atoms, bands at 1 k-point, spin-polarised): 20 s (36 k-points) and 28 s (64 k-points) on 4 vCPUs (AMD EPYC).", "HSE06 single point with band energies (17 atoms, 36 k-points, bands at 5 k-points, spin-polarised): 75 s on 16 vCPUs (AMD EPYC).", "HSE06 single point, 3 runs (spin-polarised, cell with vacuum): from 3.6 min (34 atoms, 6 k-points) to 13 min (51 atoms, 9 k-points) on 16 vCPUs (AMD EPYC), summing to 22 min.", "Together these used 42 vCPU-hours.", "These runs were for 5 cuts of its faces together."]}}